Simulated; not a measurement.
{"formula": "Y2RuSi2", "space_group": "C2/m", "property": "electric field gradients and quadrupole couplings", "method": {"name": "r²SCAN", "program": "dft", "known_error": "In our tests on 74 crystals, none a known magnet or with a U, 83 quadrupole couplings lay typically 10% from the measured ones, but small ones can be far off, and in four salts with nearly degenerate d orbitals Fe's Mössbauer splittings were mostly 1.6 to 3 times too large."}, "notes": ["The gradients are for atoms at rest. Vzz is the tensor's principal value of largest size. A coupling is the size of eQVzz/h, for the isotope's tabulated quadrupole moment Q (Stone, IAEA, INDC(NDS)-0833, 2021). A site's number counts its element's sites in the structure's order.", "The gradients are those of the magnetic state, whose order, uneven filling of the orbitals or slight distortion can give a site a gradient or an asymmetry that the structure's symmetry forbids. Where it makes a site's atoms differ, the largest is given. An NQR line leaves out the hyperfine field of that order, which would split it."], "caution": "Some of these results are doubtful; see the notes after them.", "structure": {"cell": {"a": 10.661, "b": 4.212, "c": 10.07, "beta": 119.02}, "sites": [["Y", "4i", 0.0044, 0, 0.1761], ["Y", "4i", 0.1865, 0, 0.6073], ["Ru", "4i", 0.2708, 0, 0.1246], ["Si", "4i", 0.3503, 0, 0.9369], ["Si", "4i", 0.4981, 0, 0.6242]], "relaxed_in": "r²SCAN", "starting_structure": "a calculated one, made by putting other elements into a structure from the Materials Project or the Crystallography Open Database and relaxing it with the learned potential PET-OMat"}, "values": {"sites": {"Y1": {"Vzz_1e21_V_per_m2": -4.25, "asymmetry": 0.03}, "Y2": {"Vzz_1e21_V_per_m2": -3.96, "asymmetry": 0.22}, "Ru": {"Vzz_1e21_V_per_m2": -4.26, "asymmetry": 0.93, "Vzz_axis": "at 62° to its shortest bond (to Si)", "isotope": "101Ru", "quadrupole_coupling_size_MHz": 47.4, "highest_NQR_line_MHz": 12.7}, "Si1": {"Vzz_1e21_V_per_m2": 3.14, "asymmetry": 0.99}, "Si2": {"Vzz_1e21_V_per_m2": 2.7, "asymmetry": 0.35}}}, "ground_state": {"method": "r²SCAN", "program": "dft", "energy_above_hull_meV_per_atom": 0, "magnetic_order": "ferromagnetic"}, "notes_on_the_results": {"notes": ["By Löwdin's projections, Ru's d orbitals hold 7.51 electrons, and dxy + dx²−y² − (dxz + dyz)/2 − dz² is −0.11, with z along the axis of Vzz. These counts move charge from anions to cations, so they compare only between sites with like neighbours, and to about 0.03 electron. A positive imbalance makes Vzz more positive, but uneven p orbitals, which aren't counted, often outweigh it.", "At Y1, Y2, Si1 and Si2, a coarser mesh of k-points may change the gradient by up to a quarter, or by 0.04 × 10²¹ V/m² where it is small.", "Where the asymmetry is near 1, Vzz's sign and axis say little.", "The remaining notes are on the crystal's structure and ground state.", "DFT often gives a metal weak moments that the real one lacks, so this one's may not be real."]}, "run_times": {"this_property": ["r²SCAN single point with electric field gradients, 2 runs (10 atoms, spin-polarised): 78 s (1,080 k-points) and 1.9 min (2,160 k-points) on 16 vCPUs (AMD EPYC).", "r²SCAN single point (10 atoms, 480 k-points, spin-polarised): 41 s on 16 vCPUs (AMD EPYC).", "Together these used 62 vCPU-minutes."]}}